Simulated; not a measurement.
{"series": "Crystals in Pmma with 2 Mo and 2 X in the primitive cell: Hall coefficients", "what_changes": "the element X, and at times its site or the structure's type", "about": "These values are gathered from the members' own records, and the series may have further members that aren't given here. A pair of members is compared in the methods that have both. The methods disagree on it if two put it in opposite orders, each by more than any stated margin, and it's otherwise too close to tell if one is within that margin. Signs are counted likewise. A percentage is null where the mean size is within the margin. Agreement between methods doesn't show that they're right.", "quantities": [{"quantity": "the mean weak-field Hall coefficient at 295 K, for equal mean free paths, in 1e-10 m³/C", "methods_and_checks": ["Plane-wave PAW DFT, on perfect crystals at zero pressure, some of which may really be disordered, or stable only at another pressure or temperature. The main method is r²SCAN. Every method takes the main one's 0 K lattice. The transport is semiclassical, and the scattering isn't calculated: all states are assumed to have equal paths. The mean is a third of the Hall tensor's trace, and is negative for electrons. Our Hall coefficients missed their lab check, which was fixed beforehand for equal paths. In 15 nonmagnetic compounds at room temperature, two of them silicides and none an aluminide, the main method's differed from the measured ones by a median 59%, with one sign wrong, and 5 of 14 elements' signs were wrong too. For equal times the compounds' differed by 57%, with no sign wrong. With the phonons' own scattering they differed by 39%, with no sign wrong, in the 14 that gave a value. Most of the measurements are of films or were read off figures, and three doubtful ones were left out. Other studies of three of our worst misses, which we looked for only afterwards, differ from those used by up to tenfold and lie nearer to ours, so these figures may overstate our errors up to twofold."], "members": [{"member": "MoRh (Pmma)", "note": "In HSE06 the program warned of a possible lower state, with a gap or unpaired spins, though true metals can get that warning too. None was searched for. Its lattice has imaginary harmonic phonons at 295 K in r²SCAN, of up to 0.8i meV. Whether the real crystal keeps this structure wasn't calculated. In r²SCAN the program warned that its phonons hadn't converged with their meshes.", "r²SCAN": 1.41, "PBEsol": 1.46, "LAK": 1.34, "HSE06": 1.36, "r²SCAN with spin–orbit coupling": 1.46}, {"member": "MoIr (Pmma)", "note": "In HSE06 the program warned of a possible lower state, with a gap or unpaired spins, though true metals can get that warning too. None was searched for.", "r²SCAN": 1.39, "PBEsol": 1.4, "LAK": 1.37, "HSE06": 1.39, "r²SCAN with spin–orbit coupling": 1.32}, {"member": "MoPt (Pmma)", "note": "In HSE06 the program warned of a possible lower state, with a gap or unpaired spins, though true metals can get that warning too. None was searched for. In r²SCAN its ρλ differs 2.5-fold between directions, so a polycrystal's Hall coefficient can lie far from this mean.", "r²SCAN": 1.43, "PBEsol": 1.25, "LAK": 1.86, "HSE06": 2.37, "r²SCAN with spin–orbit coupling": 1.47}], "agreement": {"margin": 0.05, "all methods": {"on_each_member's_sign": {"agree": 3, "disagree": 0}, "on_each_pair's_order": {"agree": 0, "disagree": 2, "too_close_to_tell": 1}}, "PBEsol against r²SCAN": {"on_each_member's_sign": {"agree": 3, "disagree": 0}, "on_each_pair's_order": {"agree": 0, "disagree": 0, "too_close_to_tell": 3}, "mean_difference": -0.04, "mean_absolute_difference_as_percent_of_the_mean_size": 5.7, "mean_absolute_difference_in_changes_between_members_as_percent_of_their_mean_size": null}, "LAK against r²SCAN": {"on_each_member's_sign": {"agree": 3, "disagree": 0}, "on_each_pair's_order": {"agree": 0, "disagree": 0, "too_close_to_tell": 3}, "mean_difference": 0.113, "mean_absolute_difference_as_percent_of_the_mean_size": 12.3, "mean_absolute_difference_in_changes_between_members_as_percent_of_their_mean_size": null}, "HSE06 against r²SCAN": {"on_each_member's_sign": {"agree": 3, "disagree": 0}, "on_each_pair's_order": {"agree": 0, "disagree": 0, "too_close_to_tell": 3}, "mean_difference": 0.297, "mean_absolute_difference_as_percent_of_the_mean_size": 23.4, "mean_absolute_difference_in_changes_between_members_as_percent_of_their_mean_size": null}, "r²SCAN with spin–orbit coupling against r²SCAN": {"on_each_member's_sign": {"agree": 3, "disagree": 0}, "on_each_pair's_order": {"agree": 0, "disagree": 0, "too_close_to_tell": 3}, "mean_difference": 0.00667, "mean_absolute_difference_as_percent_of_the_mean_size": 3.8, "mean_absolute_difference_in_changes_between_members_as_percent_of_their_mean_size": null}}}, {"quantity": "the mean weak-field Hall coefficient at 295 K, for equal relaxation times, in 1e-10 m³/C", "methods_and_checks": ["Plane-wave PAW DFT, on perfect crystals at zero pressure, some of which may really be disordered, or stable only at another pressure or temperature. The main method is r²SCAN. Every method takes the main one's 0 K lattice. The transport is semiclassical, and the scattering isn't calculated: all states are assumed to have equal times. The mean is a third of the Hall tensor's trace, and is negative for electrons. Our Hall coefficients missed their lab check, which was fixed beforehand for equal paths. In 15 nonmagnetic compounds at room temperature, two of them silicides and none an aluminide, the main method's differed from the measured ones by a median 59%, with one sign wrong, and 5 of 14 elements' signs were wrong too. For equal times the compounds' differed by 57%, with no sign wrong. With the phonons' own scattering they differed by 39%, with no sign wrong, in the 14 that gave a value. Most of the measurements are of films or were read off figures, and three doubtful ones were left out. Other studies of three of our worst misses, which we looked for only afterwards, differ from those used by up to tenfold and lie nearer to ours, so these figures may overstate our errors up to twofold."], "members": [{"member": "MoRh (Pmma)", "note": "In HSE06 the program warned of a possible lower state, with a gap or unpaired spins, though true metals can get that warning too. None was searched for. Its lattice has imaginary harmonic phonons at 295 K in r²SCAN, of up to 0.8i meV. Whether the real crystal keeps this structure wasn't calculated. In r²SCAN the program warned that its phonons hadn't converged with their meshes.", "r²SCAN": 1.73, "PBEsol": 1.79, "LAK": 1.64, "HSE06": 1.65, "r²SCAN with spin–orbit coupling": 1.78}, {"member": "MoIr (Pmma)", "note": "In HSE06 the program warned of a possible lower state, with a gap or unpaired spins, though true metals can get that warning too. None was searched for.", "r²SCAN": 2.04, "PBEsol": 2.07, "LAK": 2.0, "HSE06": 1.9, "r²SCAN with spin–orbit coupling": 1.91}, {"member": "MoPt (Pmma)", "note": "In HSE06 the program warned of a possible lower state, with a gap or unpaired spins, though true metals can get that warning too. None was searched for. In r²SCAN its ρλ differs 2.5-fold between directions, so a polycrystal's Hall coefficient can lie far from this mean.", "r²SCAN": 3.42, "PBEsol": 3.71, "LAK": 3.28, "HSE06": 3.08, "r²SCAN with spin–orbit coupling": 3.11}], "agreement": {"margin": 0.05, "all methods": {"on_each_member's_sign": {"agree": 3, "disagree": 0}, "on_each_pair's_order": {"agree": 3, "disagree": 0}}, "PBEsol against r²SCAN": {"on_each_member's_sign": {"agree": 3, "disagree": 0}, "on_each_pair's_order": {"agree": 3, "disagree": 0}, "mean_difference": 0.127, "mean_absolute_difference_as_percent_of_the_mean_size": 5.3, "mean_absolute_difference_in_changes_between_members_as_percent_of_their_mean_size": 15.4}, "LAK against r²SCAN": {"on_each_member's_sign": {"agree": 3, "disagree": 0}, "on_each_pair's_order": {"agree": 3, "disagree": 0}, "mean_difference": -0.09, "mean_absolute_difference_as_percent_of_the_mean_size": 3.8, "mean_absolute_difference_in_changes_between_members_as_percent_of_their_mean_size": 5.9}, "HSE06 against r²SCAN": {"on_each_member's_sign": {"agree": 3, "disagree": 0}, "on_each_pair's_order": {"agree": 3, "disagree": 0}, "mean_difference": -0.187, "mean_absolute_difference_as_percent_of_the_mean_size": 7.8, "mean_absolute_difference_in_changes_between_members_as_percent_of_their_mean_size": 15.4}, "r²SCAN with spin–orbit coupling against r²SCAN": {"on_each_member's_sign": {"agree": 3, "disagree": 0}, "on_each_pair's_order": {"agree": 3, "disagree": 0}, "mean_difference": -0.13, "mean_absolute_difference_as_percent_of_the_mean_size": 6.8, "mean_absolute_difference_in_changes_between_members_as_percent_of_their_mean_size": 21.3}}}, {"quantity": "the mean weak-field Hall coefficient at 295 K, for the phonons' own scattering, in 1e-10 m³/C", "methods_and_checks": ["Plane-wave PAW DFT, on perfect crystals at zero pressure, some of which may really be disordered, or stable only at another pressure or temperature. The main method is r²SCAN. The linearised Boltzmann equation was solved at 295 K, at each functional's own 0 K lattice and without spin–orbit coupling, with harmonic phonons and their couplings from density-functional perturbation theory. It leaves out thermal expansion, anharmonicity, defects and all other scattering. The mean is a third of the Hall tensor's trace, and is negative for electrons. Our Hall coefficients missed their lab check, which was fixed beforehand for equal paths. In 15 nonmagnetic compounds at room temperature, two of them silicides and none an aluminide, the main method's differed from the measured ones by a median 59%, with one sign wrong, and 5 of 14 elements' signs were wrong too. For equal times the compounds' differed by 57%, with no sign wrong. With the phonons' own scattering they differed by 39%, with no sign wrong, in the 14 that gave a value. Most of the measurements are of films or were read off figures, and three doubtful ones were left out. Other studies of three of our worst misses, which we looked for only afterwards, differ from those used by up to tenfold and lie nearer to ours, so these figures may overstate our errors up to twofold."], "members": [{"member": "MoRh (Pmma)", "note": "In HSE06 the program warned of a possible lower state, with a gap or unpaired spins, though true metals can get that warning too. None was searched for. Its lattice has imaginary harmonic phonons at 295 K in r²SCAN, of up to 0.8i meV. Whether the real crystal keeps this structure wasn't calculated. In r²SCAN the program warned that its phonons hadn't converged with their meshes. There's no value in r²SCAN.", "PBEsol": 2.36, "RPBE": 2.54}, {"member": "MoIr (Pmma)", "note": "In HSE06 the program warned of a possible lower state, with a gap or unpaired spins, though true metals can get that warning too. None was searched for. In r²SCAN the program warned that its phonons hadn't converged with their meshes.", "r²SCAN": 2.75, "PBEsol": 2.61, "RPBE": 2.8}, {"member": "MoPt (Pmma)", "note": "In HSE06 the program warned of a possible lower state, with a gap or unpaired spins, though true metals can get that warning too. None was searched for. In r²SCAN its ρλ differs 2.5-fold between directions, so a polycrystal's Hall coefficient can lie far from this mean.", "r²SCAN": 4.51, "PBEsol": 4.41, "RPBE": 4.68}], "agreement": {"margin": 0.05, "all methods": {"on_each_member's_sign": {"agree": 3, "disagree": 0}, "on_each_pair's_order": {"agree": 3, "disagree": 0}}, "RPBE against PBEsol": {"on_each_member's_sign": {"agree": 3, "disagree": 0}, "on_each_pair's_order": {"agree": 3, "disagree": 0}, "mean_difference": 0.213, "mean_absolute_difference_as_percent_of_the_mean_size": 6.8, "mean_absolute_difference_in_changes_between_members_as_percent_of_their_mean_size": 4.4}, "r²SCAN against PBEsol": {"on_each_member's_sign": {"agree": 2, "disagree": 0}, "on_each_pair's_order": {"agree": 1, "disagree": 0}, "mean_difference": 0.12, "mean_absolute_difference_as_percent_of_the_mean_size": 3.4, "mean_absolute_difference_in_changes_between_members_as_percent_of_their_mean_size": 2.2}}}, {"quantity": "the transverse magnetoresistance at 295 K, in 10 T and for a path of 10 nm, in %", "methods_and_checks": ["Plane-wave PAW DFT, on perfect crystals at zero pressure, some of which may really be disordered, or stable only at another pressure or temperature. The main method is r²SCAN. Every method takes the main one's 0 K lattice. The transport is semiclassical, and the scattering isn't calculated: all states are assumed to have equal paths. It's a mean over three axes at right angles, and has no lab check."], "members": [{"member": "MoRh (Pmma)", "note": "In HSE06 the program warned of a possible lower state, with a gap or unpaired spins, though true metals can get that warning too. None was searched for. Its lattice has imaginary harmonic phonons at 295 K in r²SCAN, of up to 0.8i meV. Whether the real crystal keeps this structure wasn't calculated. In r²SCAN the program warned that its phonons hadn't converged with their meshes.", "r²SCAN": 0.88, "PBEsol": 0.87, "LAK": 0.87, "HSE06": 0.81, "r²SCAN with spin–orbit coupling": 1.2}, {"member": "MoIr (Pmma)", "note": "In HSE06 the program warned of a possible lower state, with a gap or unpaired spins, though true metals can get that warning too. None was searched for.", "r²SCAN": 0.92, "PBEsol": 0.94, "LAK": 0.91, "HSE06": 0.85, "r²SCAN with spin–orbit coupling": 1.1}, {"member": "MoPt (Pmma)", "note": "In HSE06 the program warned of a possible lower state, with a gap or unpaired spins, though true metals can get that warning too. None was searched for.", "r²SCAN": 0.7, "PBEsol": 0.78, "LAK": 0.79, "HSE06": 0.71, "r²SCAN with spin–orbit coupling": 0.71}], "agreement": {"margin": 0.01, "all methods": {"on_each_member's_sign": {"agree": 3, "disagree": 0}, "on_each_pair's_order": {"agree": 2, "disagree": 1}}, "PBEsol against r²SCAN": {"on_each_member's_sign": {"agree": 3, "disagree": 0}, "on_each_pair's_order": {"agree": 3, "disagree": 0}, "mean_difference": 0.03, "mean_absolute_difference_as_percent_of_the_mean_size": 4.4, "mean_absolute_difference_in_changes_between_members_as_percent_of_their_mean_size": 40.9}, "LAK against r²SCAN": {"on_each_member's_sign": {"agree": 3, "disagree": 0}, "on_each_pair's_order": {"agree": 3, "disagree": 0}, "mean_difference": 0.0233, "mean_absolute_difference_as_percent_of_the_mean_size": 4.4, "mean_absolute_difference_in_changes_between_members_as_percent_of_their_mean_size": 45.5}, "HSE06 against r²SCAN": {"on_each_member's_sign": {"agree": 3, "disagree": 0}, "on_each_pair's_order": {"agree": 3, "disagree": 0}, "mean_difference": -0.0433, "mean_absolute_difference_as_percent_of_the_mean_size": 6.0, "mean_absolute_difference_in_changes_between_members_as_percent_of_their_mean_size": 36.4}, "r²SCAN with spin–orbit coupling against r²SCAN": {"on_each_member's_sign": {"agree": 3, "disagree": 0}, "on_each_pair's_order": {"agree": 2, "disagree": 1}, "mean_difference": 0.17, "mean_absolute_difference_as_percent_of_the_mean_size": 20.4, "mean_absolute_difference_in_changes_between_members_as_percent_of_their_mean_size": 140.9}}}]}